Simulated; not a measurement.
{"material": "amorphous SiO₂/largely crystalline HfO₂ with an oxide layer of 50% Li and 50% Sr", "family": "dipole layers between amorphous silica and largely crystalline hafnia", "design": {"dopant": "Sr", "codopant": "Li", "share": 50}, "added_cations_1e14_per_cm2": {"Li": 3.63, "Sr": 3.63}, "method": "Learned potentials made this structure. NEP89 quenched the two films, and PET-MAD relaxed them, and then, with every mass set to 25 u, melted the middle of the stack at 5000 K, held it at 3200 K for 4.5 ps, cooled it to 1400 K in 9 ps and then to 100 K, and relaxed it. r²SCAN at 500 eV (PAW, Γ point, dipole correction) then relaxed it for up to 12 steps, towards 0.12 eV/Å. Atoms tagged 0 stayed where the potentials put them, and those tagged 2 moved as one body. The undoped stacks' and crystalline oxides' values were calculated beforehand in the DFT code, with the same PAW files. A threshold shift is the vacuum step of a blank, which is the same stack with a layer of HfO₂, less this stack's.", "check_against_measurements": "This method missed its check: for six elements, differences between mean shifts were 0.32 V off, where 0.25 was allowed and predicting no change gives 0.44. That supports a large change's direction, and not its size. The other quantities are unchecked. No measured shift was compared for Li. Measured with Sr alone, in other stacks: the most negative of five caps of unknown dose (Kirsch et al., Applied Physics Letters, 2008), whose shifts were 0.25 to 0.6 V in size (Sivasubramani et al., VLSI Symposium 2007).", "limits": "There is no silicon channel, gate metal or fixed charge, and the layer was put at the interface by hand. The potentials have no explicit long-range electrostatics. PET-MAD's energies favour large dipoles more than r²SCAN's do, so it probably exaggerates differences between layers. The slab's free faces can set its gap. The melt's height is fixed by an assumed volume for each oxide, which the added thickness mostly repeats.", "note": "This is one small glass. Its step scatters from glass to glass by 0.6 to 1.2 V, depending on the layer, so only the mean of many is a prediction. A state's shares are as the DFT code divides it among the atoms, and another division would give other shares.", "zero_of_the_shifts": "The blank only adds HfO₂ to HfO₂, which should shift nothing, yet its vacuum step lies 0.26 ± 0.05 V from that of the stack with no layer, for an unknown cause. So the zero of these shifts is unsure by about that much, and those from the blank were mostly more negative than the measured ones.", "threshold_shift_of_all_cells_V": {"mean": -0.884, "standard_error": 0.082, "cells": 128, "mean_from_the_stack_with_no_layer": -0.619}, "r2SCAN": {"vacuum_step_hafnia_less_silica_eV": -0.276, "slab_gap_eV": 3.903, "highest_filled_state_shares": {"O": 0.95, "Si": 0.0, "Hf": 0.05, "Sr": 0.0, "Li": 0.0}, "lowest_empty_state_shares": {"O": 0.61, "Si": 0.07, "Hf": 0.19, "Sr": 0.12, "Li": 0.01}, "threshold_shift_V": -1.317, "largest_force_left_eV_per_angstrom": 0.103, "dopants": {"Li": {"effective_coordination_number": 3.3, "oxygen_bond_angstrom": 1.89, "share_of_its_oxygens_on_Si": 0.43, "share_of_its_oxygens_on_Hf": 0.57}, "Sr": {"effective_coordination_number": 5.0, "oxygen_bond_angstrom": 2.534, "share_of_its_oxygens_on_Si": 0.4, "share_of_its_oxygens_on_Hf": 0.7}}, "Si_O_Si_bridges": 45, "oxygens_on_one_Si": 6, "O_O_bonds": 0}, "structure_from_the_learned_potentials": {"cell_angstrom": [10.5, 10.5, 28.0], "elements": "O O O Si O Si O Si O O O Si Si O Si O Si O O Si O O O Si Si O O O Si Si O Si O Si O Si O Si O Si O O Si O Si O O O O Si O O O O O O O O O O Si O Si O Si O O O O O Si O O O O O Hf O Hf Hf Hf Hf O O O O Hf O O Hf O O Hf O O Hf O O Hf O O O Hf O O O O Hf O Hf Hf O O O Hf O Hf O Hf O Hf O O Hf O O O O O O O O O O Hf Hf O Hf O Hf O O Hf O Sr O Sr O Sr O O Li O Sr Li Li O Li", "tags": "00010110010111000001011011011100011010101001101101001010110000110101000111112111221121212222221222112111212122122211121211122221211211212212211211111111111111", "positions_angstrom": [[5.747, 2.725, 7.509], [1.735, 3.892, 5.54], [0.318, 4.396, 7.687], [6.192, 3.142, 9.007], [6.294, 5.914, 7.369], [7.349, 4.085, 13.007], [2.482, 4.425, 9.537], [0.259, 4.372, 6.06], [9.318, 0.576, 5.279], [8.618, 4.353, 12.018], [5.131, 6.697, 5.273], [9.769, 8.754, 11.328], [0.989, 4.882, 9.099], [10.481, 2.418, 12.061], [8.843, 1.992, 5.939], [10.344, 5.91, 5.656], [7.461, 5.685, 8.471], [9.013, 8.357, 5.919], [1.593, 8.544, 7.643], [6.777, 7.99, 10.484], [6.5, 4.325, 5.318], [5.625, 8.874, 9.687], [10.168, 10.197, 12.027], [5.953, 2.95, 5.92], [1.466, 8.041, 9.167], [5.962, 7.709, 11.903], [3.918, 0.04, 8.506], [10.442, 4.345, 10.205], [10.206, 4.047, 11.772], [4.213, 8.94, 8.838], [9.634, 3.344, 5.449], [9.035, 6.769, 6.121], [1.346, 0.962, 8.311], [3.686, 4.31, 10.644], [5.537, 0.496, 11.997], [6.416, 5.857, 5.74], [0.291, 8.7, 10.051], [2.049, 9.017, 6.16], [6.6, 1.894, 9.947], [10.226, 0.905, 8.342], [7.11, 6.58, 9.779], [4.352, 7.884, 7.612], [3.193, 3.701, 6.268], [1.115, 6.487, 9.114], [5.152, 6.335, 12.439], [0.735, 9.336, 5.303], [2.963, 8.411, 9.77], [4.105, 5.797, 11.318], [9.304, 1.963, 7.508], [6.628, 1.542, 11.54], [8.743, 6.346, 7.693], [9.842, 10.011, 7.615], [0.581, 4.912, 12.788], [4.4, 3.028, 5.355], [8.166, 8.772, 10.813], [3.531, 5.275, 6.749], [5.009, 3.938, 9.754], [3.308, 3.325, 11.823], [7.236, 1.981, 5.604], [2.794, 10.474, 6.268], [9.833, 9.723, 6.015], [7.792, 6.409, 5.165], [9.673, 1.125, 11.46], [6.352, 2.882, 12.476], [3.943, 6.858, 6.376], [9.767, 1.091, 9.861], [7.516, 4.09, 8.788], [9.989, 7.652, 12.438], [2.828, 7.73, 5.562], [3.059, 2.506, 7.391], [2.815, 0.906, 7.62], [8.147, 1.183, 11.947], [3.718, 10.238, 17.665], [6.304, 6.969, 16.303], [5.703, 4.547, 15.612], [4.007, 2.617, 17.088], [0.404, 5.623, 22.404], [8.573, 6.313, 14.775], [7.708, 5.227, 16.106], [0.303, 1.883, 18.543], [2.156, 8.287, 21.3], [7.403, 5.624, 22.404], [0.821, 2.954, 16.95], [6.077, 0.548, 18.017], [7.405, 6.876, 20.821], [3.307, 9.158, 12.689], [9.154, 8.287, 21.302], [5.385, 8.11, 19.023], [7.402, 4.152, 21.017], [5.651, 3.036, 21.306], [0.403, 9.402, 21.017], [9.152, 4.476, 22.832], [7.405, 0.371, 22.41], [7.402, 1.625, 20.829], [8.983, 0.716, 18.295], [0.404, 0.37, 22.411], [5.658, 9.724, 22.832], [2.154, 4.474, 22.834], [10.485, 6.546, 18.573], [9.258, 8.164, 19.187], [7.406, 9.404, 21.013], [1.78, 5.574, 18.464], [9.396, 9.374, 17.69], [5.622, 2.811, 19.241], [5.649, 1.668, 22.783], [7.738, 9.217, 16.667], [2.152, 6.916, 22.772], [2.108, 9.082, 17.223], [5.654, 6.919, 22.774], [3.902, 5.623, 22.402], [4.508, 6.029, 15.765], [3.9, 4.15, 21.014], [9.152, 9.722, 22.835], [9.155, 1.666, 22.783], [2.479, 4.003, 17.367], [9.246, 3.002, 19.224], [5.72, 9.099, 17.234], [2.151, 1.664, 22.785], [3.663, 10.06, 14.322], [5.651, 4.478, 22.828], [4.175, 1.443, 18.656], [0.786, 0.014, 17.75], [2.255, 2.565, 19.108], [2.152, 3.033, 21.309], [0.403, 6.875, 20.819], [3.904, 6.876, 20.819], [2.156, 9.721, 22.83], [4.278, 5.237, 17.797], [9.156, 6.917, 22.776], [3.647, 1.493, 14.154], [7.837, 3.729, 14.481], [0.403, 1.623, 20.827], [5.392, 9.66, 15.265], [3.779, 7.728, 16.899], [9.152, 3.035, 21.308], [3.763, 6.859, 18.791], [3.901, 1.624, 20.827], [5.656, 8.287, 21.3], [0.315, 7.938, 17.105], [3.906, 0.371, 22.41], [3.908, 9.403, 21.016], [2.196, 8.138, 19.118], [7.479, 2.048, 18.647], [0.404, 4.15, 21.017], [5.891, 2.164, 15.302], [7.321, 3.253, 17.137], [1.974, 3.22, 13.923], [6.399, 5.391, 12.81], [1.807, 7.396, 13.339], [2.722, 4.923, 15.571], [2.111, 9.212, 15.222], [4.67, 9.451, 11.557], [9.098, 5.625, 17.605], [7.382, 8.254, 14.379], [9.53, 6.044, 13.27], [4.208, 1.843, 12.394], [4.366, 6.709, 13.802], [5.493, 3.873, 17.629]]}, "structure_after_r2SCAN": {"cell_angstrom": [10.5, 10.5, 28.0], "elements": "O O O Si O Si O Si O O O Si Si O Si O Si O O Si O O O Si Si O O O Si Si O Si O Si O Si O Si O Si O O Si O Si O O O O Si O O O O O O O O O O Si O Si O Si O O O O O Si O O O O O Hf O Hf Hf Hf Hf O O O O Hf O O Hf O O Hf O O Hf O O Hf O O O Hf O O O O Hf O Hf Hf O O O Hf O Hf O Hf O Hf O O Hf O O O O O O O O O O Hf Hf O Hf O Hf O O Hf O Sr O Sr O Sr O O Li O Sr Li Li O Li", "tags": "00010110010111000001011011011100011010101001101101001010110000110101000111112111221121212222221222112111212122122211121211122221211211212212211211111111111111", "positions_angstrom": [[5.747, 2.725, 7.509], [1.735, 3.892, 5.54], [0.318, 4.396, 7.687], [6.201, 3.126, 9.004], [6.294, 5.914, 7.369], [7.232, 3.999, 12.922], [2.462, 4.358, 9.471], [0.259, 4.372, 6.06], [9.318, 0.576, 5.279], [8.506, 4.268, 11.927], [5.131, 6.697, 5.273], [9.744, 8.705, 11.304], [0.975, 4.866, 9.102], [10.379, 2.366, 12.042], [8.843, 1.992, 5.939], [10.344, 5.91, 5.656], [7.461, 5.685, 8.471], [9.013, 8.357, 5.919], [1.593, 8.544, 7.643], [6.745, 7.972, 10.476], [6.5, 4.325, 5.318], [5.627, 8.862, 9.654], [10.124, 10.144, 12.019], [5.953, 2.95, 5.92], [1.466, 8.034, 9.169], [5.887, 7.657, 11.86], [3.918, 0.04, 8.506], [10.419, 4.323, 10.193], [10.103, 3.991, 11.74], [4.211, 8.944, 8.828], [9.634, 3.344, 5.449], [9.035, 6.769, 6.121], [1.346, 0.962, 8.311], [3.648, 4.266, 10.594], [5.435, 0.414, 11.853], [6.416, 5.857, 5.74], [0.268, 8.69, 10.022], [2.049, 9.017, 6.16], [6.62, 1.843, 9.878], [10.226, 0.905, 8.342], [7.096, 6.564, 9.775], [4.352, 7.884, 7.612], [3.193, 3.701, 6.268], [1.132, 6.471, 9.14], [5.06, 6.274, 12.354], [0.735, 9.336, 5.303], [2.963, 8.417, 9.758], [4.034, 5.776, 11.202], [9.304, 1.963, 7.508], [6.557, 1.452, 11.463], [8.743, 6.346, 7.693], [9.842, 10.011, 7.615], [0.449, 4.844, 12.784], [4.4, 3.028, 5.355], [8.134, 8.745, 10.808], [3.531, 5.275, 6.749], [4.993, 3.879, 9.747], [3.238, 3.304, 11.781], [7.236, 1.981, 5.604], [2.794, 10.474, 6.268], [9.833, 9.723, 6.015], [7.792, 6.409, 5.165], [9.597, 1.056, 11.447], [6.256, 2.786, 12.381], [3.943, 6.858, 6.376], [9.74, 1.051, 9.852], [7.516, 4.09, 8.788], [9.957, 7.562, 12.365], [2.828, 7.73, 5.562], [3.059, 2.506, 7.391], [2.815, 0.906, 7.62], [8.063, 1.068, 11.913], [3.506, 10.144, 17.536], [6.124, 6.839, 16.208], [5.516, 4.422, 15.448], [3.776, 2.519, 16.932], [0.173, 5.514, 22.26], [8.38, 6.221, 14.665], [7.526, 5.132, 16.006], [0.079, 1.784, 18.401], [1.924, 8.179, 21.155], [7.172, 5.515, 22.26], [0.617, 2.84, 16.791], [5.853, 0.462, 17.873], [7.174, 6.767, 20.676], [3.165, 9.005, 12.628], [8.922, 8.178, 21.158], [5.151, 8.006, 18.89], [7.171, 4.043, 20.872], [5.419, 2.927, 21.162], [0.172, 9.294, 20.872], [8.921, 4.367, 22.687], [7.174, 0.263, 22.266], [7.17, 1.516, 20.684], [8.768, 0.623, 18.131], [0.172, 0.262, 22.266], [5.427, 9.616, 22.687], [1.922, 4.365, 22.689], [10.288, 6.47, 18.446], [9.048, 8.083, 19.037], [7.175, 9.296, 20.869], [1.578, 5.481, 18.332], [9.197, 9.281, 17.539], [5.392, 2.711, 19.094], [5.417, 1.559, 22.638], [7.514, 9.132, 16.56], [1.92, 6.807, 22.627], [1.894, 8.991, 17.11], [5.422, 6.81, 22.63], [3.671, 5.515, 22.258], [4.343, 5.907, 15.667], [3.669, 4.042, 20.87], [8.92, 9.614, 22.69], [8.924, 1.557, 22.638], [2.254, 3.913, 17.235], [9.027, 2.896, 19.081], [5.499, 9.02, 17.143], [1.92, 1.555, 22.64], [3.457, 9.954, 14.238], [5.42, 4.369, 22.684], [3.945, 1.369, 18.515], [0.575, -0.077, 17.621], [2.035, 2.487, 18.963], [1.92, 2.924, 21.165], [0.172, 6.766, 20.674], [3.672, 6.767, 20.674], [1.925, 9.613, 22.685], [4.076, 5.127, 17.665], [8.925, 6.808, 22.632], [3.503, 1.382, 14.013], [7.711, 3.625, 14.39], [0.172, 1.515, 20.683], [5.182, 9.536, 15.156], [3.552, 7.618, 16.764], [8.92, 2.927, 21.164], [3.529, 6.747, 18.655], [3.669, 1.516, 20.682], [5.425, 8.179, 21.156], [0.109, 7.838, 16.956], [3.674, 0.262, 22.265], [3.677, 9.295, 20.871], [1.954, 8.027, 18.976], [7.263, 1.945, 18.522], [0.172, 4.042, 20.872], [5.731, 2.045, 15.206], [7.111, 3.164, 17.023], [1.828, 3.1, 13.866], [6.287, 5.301, 12.688], [1.686, 7.202, 13.377], [2.517, 4.864, 15.444], [1.877, 9.146, 15.112], [4.543, 9.348, 11.533], [8.915, 5.527, 17.488], [7.177, 8.162, 14.324], [9.403, 5.992, 13.209], [4.102, 1.771, 12.292], [4.258, 6.617, 13.708], [5.29, 3.773, 17.508]]}, "run_times": ["melt and quench of 2 cells with the learned potential PET-MAD, 64 runs (158 atoms): 2,682 to 5,552 s each on 4 vCPUs (AMD EPYC, Intel Xeon).", "r²SCAN relaxation, 128 runs (158 atoms): 75 to 1,528 s each on 16 vCPUs (AMD EPYC, Intel Xeon).", "HSE06 single point, 4 runs (158 atoms): 374 to 922 s each on 16 vCPUs (AMD EPYC, Intel Xeon)."]}